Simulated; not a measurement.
{"formula": "PtS4F", "space_group": "P-1", "property": "Seebeck coefficient against doping and temperature", "of": {"carriers": "electrons"}, "method": {"name": "Boltzmann equation at a constant relaxation time, on r²SCAN's bands with spin–orbit coupling and without rVV10", "program": "The DFT code and BoltzTraP2 26.3.1", "known_error": "In our only tests with gaps over 1 eV in r²SCAN, on three oxides and TiCoSb, whose gaps reach 2.2 eV, it fell short of all 14 measured coefficients, typically by a third. Our checks add no k-points between the lines that a note describes, so a value can occasionally be off by several times what they show, above all where many bands cross near an edge, as in a supercell."}, "notes": ["Each mass is that of one parabolic band with as many electrons and the same conductivity or Seebeck coefficient.", "The values without an axis are for grains of all orientations side by side. In so low a symmetry the axes are the conductivity's principal ones, which are found anew at each doping and temperature.", "While one sign of carrier conducts, the coefficient depends on how the relaxation time changes with energy, and not on its length. The second set of values has scattering in proportion to the density of states, which in doped crystals missed measurements by more, nearly always falling short, and sometimes had the wrong sign.", "Doping only moves the Fermi level in the static crystal's bands, which is crude at 10²¹ per cm³. Phonon drag and polarons are left out, and whether the crystal can be so doped or so heated isn't calculated.", "The remaining notes are on the crystal's structure and ground state.", "In our tests on compounds of Rh, Ir, Pd, Pt or Au with oxygen or a halogen, the gap in r²SCAN+rVV10 was typically 30 to 50% narrower than HSE06's, which may itself be too wide."], "caution": "Some of these results are doubtful; see the notes after them.", "values": {"net_doping_per_cm3": [1e+18, 1e+19, 1e+20, 1e+21], "seebeck_coefficient_microvolt_per_K": {"300 K": [-608, -411, -225, -85], "600 K": [-720, -522, -327, -150], "900 K": [-776, -577, -380, -190]}, "seebeck_coefficient_with_scattering_by_density_of_states_microvolt_per_K": {"300 K": [-520, -324, -140, -10], "600 K": [-634, -436, -242, -72], "900 K": [-701, -503, -306, -124]}, "seebeck_coefficient_by_axis_microvolt_per_K": {"best conducting": {"300 K": [-611, -414, -228, -83], "600 K": [-720, -522, -327, -153], "900 K": [-780, -581, -384, -196]}, "second": {"300 K": [-597, -400, -215, -85], "600 K": [-717, -519, -324, -148], "900 K": [-772, -574, -377, -187]}, "third": {"300 K": [-618, -421, -234, -88], "600 K": [-725, -527, -331, -146], "900 K": [-773, -575, -377, -186]}}, "conductivity_over_relaxation_time_1e18_per_ohm_m_s": {"300 K": [0.021, 0.21, 1.9, 13], "600 K": [0.013, 0.13, 1.2, 9.7], "900 K": [0.0089, 0.089, 0.88, 7.6]}, "conductivity_over_relaxation_time_by_axis_1e18_per_ohm_m_s": {"best conducting": {"300 K": [0.025, 0.25, 2.4, 17], "600 K": [0.016, 0.16, 1.5, 12], "900 K": [0.011, 0.11, 1.1, 9.6]}, "second": {"300 K": [0.024, 0.24, 2.2, 13], "600 K": [0.014, 0.14, 1.3, 10], "900 K": [0.0095, 0.095, 0.93, 8.0]}, "third": {"300 K": [0.013, 0.13, 1.3, 8.9], "600 K": [0.0088, 0.088, 0.85, 6.7], "900 K": [0.0062, 0.062, 0.61, 5.2]}}, "undoped_seebeck_coefficient_microvolt_per_K": {"900 K": 88}, "undoped_seebeck_coefficient_with_scattering_by_density_of_states_microvolt_per_K": {"900 K": 357}, "undoped_seebeck_coefficient_by_axis_microvolt_per_K": {"best conducting": {"900 K": 324}, "second": {"900 K": -25}, "third": {"900 K": -419}}, "undoped_conductivity_over_relaxation_time_1e18_per_ohm_m_s": {"900 K": 8.7e-05}, "undoped_conductivity_over_relaxation_time_by_axis_1e18_per_ohm_m_s": {"best conducting": {"900 K": 0.00013}, "second": {"900 K": 8.4e-05}, "third": {"900 K": 4.3e-05}}, "undoped_carriers_of_each_sign_per_cm3": {"900 K": 4500000000000000.0}, "fermi_level_above_the_conduction_band_bottom_eV": {"300 K": [-0.11, -0.05, 0.01, 0.11], "600 K": [-0.31, -0.19, -0.07, 0.07], "900 K": [-0.53, -0.35, -0.17, 0.02]}, "conductivity_mass_in_electron_masses": {"300 K": [1.4, 1.4, 1.4, 2.2], "600 K": [2.2, 2.2, 2.3, 2.9], "900 K": [3.2, 3.2, 3.2, 3.7]}, "seebeck_mass_in_electron_masses": {"300 K": [2.4, 2.4, 2.6, 3.0], "600 K": [2.9, 2.9, 2.9, 3.0], "900 K": [3.0, 3.0, 3.0, 2.9]}, "highest_power_factor_over_relaxation_time_1e10_W_per_m_K2_s": {"300 K": 12, "600 K": 22, "900 K": 27}, "doping_at_that_power_factor_per_cm3": {"300 K": 3e+20, "600 K": 7e+20, "900 K": 1e+21}, "seebeck_coefficient_at_that_power_factor_microvolt_per_K": {"300 K": -144, "600 K": -171, "900 K": -190}, "gap_of_these_bands_eV": 1.86}, "structure": {"cell": {"a": 5.409, "b": 5.529, "c": 9.307, "alpha": 106.23, "beta": 103.36, "gamma": 90.81}, "sites": [["Pt", "1a", 0, 0, 0], ["Pt", "1e", 0.5, 0.5, 0], ["S", "2i", 0.0752, 0.3518, 0.9261], ["S", "2i", 0.1735, 0.143, 0.5576], ["S", "2i", 0.3179, 0.1924, 0.3957], ["S", "2i", 0.3632, 0.851, 0.9258], ["F", "2i", 0.1702, 0.4228, 0.339]], "relaxed_in": "r²SCAN+rVV10", "starting_structure": "a calculated one from the Alexandria database"}, "ground_state": {"method": "r²SCAN+rVV10", "program": "dft", "energy_above_hull_meV_per_atom": 142, "magnetic_order": "none"}, "notes_on_the_results": {"notes": ["The bands have a gap of 1.86 eV, against a gap of 1.88 eV without spin–orbit coupling.", "Within 0.3 eV of their bottom, the conduction bands have minima at a point near k = (0.28, −0.43, 0.35) (2 valleys), at the zone-boundary point k = (0.5, 0, −0.5) (one valley, 0.02 eV higher), at the zone-boundary point k = (0.5, 0, −0.5) (one valley, 0.17 eV higher) and at a point near k = (0.32, −0.51, 0.17) (2 valleys, 0.23 eV higher). Here k is in the reciprocal axes of the conventional cell. Valleys with a barrier of under 15 meV between them count as one. Where two bands cross, the interpolation can make the crossing look like a valley.", "The sums count the calculated bands' states within 1.2 eV of the band edges, with BoltzTraP2's limit on the Fermi function's argument (fd._FD_XMAX) set to 60. For the second set, our script finds the mean squared velocity at each energy in bins of 0.005 meV, on up to eight randomly shifted k-meshes.", "BoltzTraP2 interpolated the bands from 2,027 k-points that symmetry leaves distinct, and misses further points near the edges by about 1 meV. The crystal's lattice planes lie up to 8.7 Å apart, so each k-point near a band edge was put on a line of 16 across the zone, at right angles to those planes. As a check, the sums were repeated with lines of half as many, and with a Fourier series that is smoother from one line to the next, each time with other random shifts. That changes the given tables of Seebeck coefficients and conductivities by 1% or less, with a coefficient's size taken as at least 86 μV/K and at most 500.", "The undoped values hang on the gap, and the coefficient above all on the assumption that electrons and holes have the same relaxation time. At 900 K they hold only for a perfect crystal, since a real one's defects can outnumber so few carriers. At 300 and 600 K so few carriers cross the gap that they aren't given.", "The highest power factor is sought among the dopings of 10¹⁷ to 10²¹ per cm³ that give the coefficient the carriers' own sign, and leave the Fermi level within 0.5 eV of the gap. At 900 K it is still rising at one of those limits."]}, "run_times": {"this_property": ["r²SCAN single point (12 atoms, 48 k-points): 10 s on 4 vCPUs (AMD EPYC).", "r²SCAN single point (12 atoms, 168 k-points): 10 s on 16 vCPUs (AMD EPYC).", "r²SCAN single point with band energies, 2 runs (12 atoms, 48 k-points): 7 s (bands at 59 k-points) and 9 s (bands at 154 k-points) on 16 vCPUs (AMD EPYC).", "r²SCAN single point with band energies (12 atoms, 48 k-points, bands at 30 k-points): 16 s on 4 vCPUs (AMD EPYC).", "r²SCAN+SOC single point with band energies, 2 runs (12 atoms, 48 k-points): 33 s (bands at 86 k-points) and 78 s (bands at 307 k-points) on 16 vCPUs (Intel Xeon).", "r²SCAN+SOC single point with band energies, 7 runs (12 atoms, 48 k-points): from 43 s to 2.7 min (both of those: bands at 240 k-points) on 16 vCPUs (Intel Xeon), summing to 12 min.", "BoltzTraP2, band interpolation and Boltzmann transport, 3 runs (12 atoms, 10 bands): from 12 s (1,015 irreducible k-points) to 55 s (2,027 irreducible k-points) on 4 vCPUs, summing to 95 s.", "BoltzTraP2, band interpolation and search for valleys (12 atoms, 10 bands, 357 irreducible k-points): 2 s on 4 vCPUs (AMD EPYC).", "Together these used 4.1 vCPU-hours."]}}